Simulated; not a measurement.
{"formula": "Zr4NiGa3", "space_group": "Pmm2", "property": "optical response and colour of a metal", "method": {"name": "r²SCAN", "program": "dft", "known_error": "In our tests on 21 metals, its reflectance near 633 nm missed the measured one by 4 percentage points in the median, but by 19 to 28 in copper, TiN and AuAl₂, and in an earlier test by 38 in VN."}, "notes": ["The spectrum is that of independent particles, without local fields or spin–orbit coupling. The free electrons' damping isn't calculated, but taken as 0.1 eV. The transitions between bands are smeared by 0.1 eV, and their lifetimes, which would smooth peaks and dips, are left out.", "A reflectance is a flat surface's at normal incidence, and the colour is that of its mirror reflection in daylight. They and ε are means over polarisations. The film is free-standing and has that mean ε, and the sunlight is AM1.5G. The sphere is far smaller than the wavelength, and a value for a range is a mean over photon energy.", "The lowest plasmon is taken as the first energy at which ε₁ rises through zero with an ε₂ under 2, or under 5 if that zero is sharp. The strongest peak of energy loss can lie far higher. Over 8 eV ε₁ often grazes zero, so the plasmon can be many eV wide, and another zero could have counted. Its energy hasn't been tested against measurement."], "values": {"unscreened_plasma_energy_of_free_electrons_eV": 2.92, "least_unscreened_plasma_energy_over_polarisations_eV": 2.05, "polarisation_of_plasmon_and_onset": "along b", "lowest_plasmon_eV": 15.8, "interband_onset_eV": null, "reflectance_percent": {"450 nm": 42, "550 nm": 45, "633 nm": 48, "650 nm": 48}, "permittivity_at_633_nm": {"ε1": 0.3, "ε2": 14}, "interband_ε2": {"0.5 eV": 81, "0.75 eV": 59, "1 eV": 36, "1.25 eV": 21, "1.5 eV": 21, "2 eV": 14, "3 eV": 11, "5 eV": 8.0}, "colour_CIELAB": {"L*": 73, "a*": 1, "b*": 3, "C*": 3}, "sunlight_absorbed_by_an_opaque_piece_percent": 45, "daylight_through_a_10_nm_film_percent": 33, "width_of_hyperbolic_range_eV": 0.0, "absorption_of_a_small_sphere_in_water_um2_per_um3": {"400 to 700 nm": 18, "700 to 1350 nm": 6.7}, "mean_interband_ε2_from_800_to_2500_nm": 40}, "structure": {"cell": {"a": 3.813, "b": 3.839, "c": 10.195}, "sites": [["Zr", "1a", 0, 0, 0], ["Zr", "1b", 0, 0.5, 0.3003], ["Zr", "1c", 0.5, 0, 0.5095], ["Zr", "1d", 0.5, 0.5, 0.7896], ["Ni", "1a", 0, 0, 0.739], ["Ga", "1b", 0, 0.5, 0.5781], ["Ga", "1c", 0.5, 0, 0.2304], ["Ga", "1d", 0.5, 0.5, 0.0722]], "relaxed_in": "r²SCAN", "starting_structure": "a guess, made by putting other elements into a known structure and scaling its cell"}, "ground_state": {"method": "r²SCAN", "program": "dft", "energy_above_hull_meV_per_atom": 61, "magnetic_order": "none"}, "notes_on_the_results": {"notes": ["The free electrons' plasma energy is 2.92 eV (2.8 along a, 3.7 along b and 2.0 along c). The plasmon is given for light polarised along b, where the crystal conducts best. That polarisation's ε₁ first rises through zero at 1.66 eV, but with an ε₂ of 12 that is too damped to count as a plasmon. The lowest zero that is sharp, or has little loss, is the plasmon at 15.80 eV.", "Up to 8 eV, the mean ε₂ of the transitions between bands has a local peak of 11 at 6.6 eV. For light polarised along b, the ε₂ of the transitions between bands is already over 1 at 0.3 eV, the lowest energy that is looked at, so no onset is given. A clear window, in which it stays under 1 just above the plasmon, is looked for only where the plasmon lies under 5 eV.", "At 633 nm, by axis, ε is 0.49 + 14i along a, 2.2 + 14i along b and −1.8 + 14i along c. Depending on the polarisation, it reflects 47% along a, 45% along b and 50% along c, a contrast of 5 points.", "The absorption of a small sphere of it in water has no strong, clear peak between 0.5 and 5 eV, but rises to 54 μm² per μm³ by 5 eV. The sphere's plasmon needs ε₁ near −3.5 and a small ε₂.", "From 1.67 eV to 2.26 eV, ε₁ is negative for one polarisation and positive for another, and that is the widest of several such stretches. But to count as hyperbolic it has to be larger in size than ε₂ in both, and no such range is 0.05 eV wide. Within that stretch it comes nearest at 1.84 eV, where ε is −2.2 + 14i along a, 2.5 + 14i along b and −2.7 + 15i along c."]}, "run_times": {"this_property": ["r²SCAN single point with independent-particle optics (8 atoms, 384 k-points, 192-point k-mesh for the optics, 123 bands, k·p interpolation between the k-points): 1.7 min on 4 vCPUs (AMD EPYC)."]}}